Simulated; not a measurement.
{"formula": "Li2WO4", "space_group": "R-3", "property": "relaxed structure and ground state", "method": {"name": "vdW-DF3-opt2", "program": "VASP 6.6.1", "in_general": "The crystal is relaxed with density functional theory in VASP, a plane-wave PAW code, using vdW-DF3-opt2, a nonlocal van der Waals functional, with spin. DFT starts from a learned potential's guess (PET-MAD or PET-OMat) where that lies near the starting structure, and from the starting structure too where the guess goes far. A few collinear magnetic orders are tried wherever a moment survives, and the relaxation keeps the starting symmetry unless such an order lowers it. All this is at 0 K, for perfectly ordered crystals, without zero-point energy, spin–orbit coupling or a Hubbard U. VASP gives the energies, forces and stresses, and our own optimiser moves the atoms and the cell, with the stress corrected for the finite cutoff."}, "structure": {"cell": {"a": 14.362, "c": 9.587}, "sites": [["Li", "18f", 0.0191, 0.2112, 0.414], ["Li", "18f", 0.024, 0.2147, 0.0849], ["W", "18f", 0.0201, 0.2153, 0.7495], ["O", "18f", 0.0006, 0.3288, 0.7486], ["O", "18f", 0.0913, 0.2161, 0.9042], ["O", "18f", 0.0888, 0.2146, 0.5938], ["O", "18f", 0.0972, 0.2074, 0.2499]], "relaxed_in": "vdW-DF3-opt2", "starting_structure": "a measured one from the Crystallography Open Database", "before_relaxation": {"space_group": "R-3", "cell": {"a": 14.361, "c": 9.602}, "sites": [["Li", "18f", 0.014, 0.205, 0.409], ["Li", "18f", 0.027, 0.214, 0.089], ["W", "18f", 0.0204, 0.2157, 0.7493], ["O", "18f", 0.001, 0.3285, 0.7498], ["O", "18f", 0.0909, 0.2147, 0.9007], ["O", "18f", 0.097, 0.2205, 0.5972], ["O", "18f", 0.0995, 0.2112, 0.25]]}}, "values": {"volume_Å3_per_atom": 13.59, "density_g_per_cm3": 4.57, "formation_energy_eV_per_atom": -2.406, "band_gap_eV": 5.04, "least_direct_gap_eV": 5.09, "magnetic_order": "none"}, "measured": ["Measured at an unlisted temperature: a = 14.361 Å and c = 9.602 Å (Zachariasen and Plettinger, Acta Crystallographica 14, 229, 1961; COD 2310515). The relaxed volume is 0.1% smaller. In the measured cell, the relaxed fractional coordinates put every atom within 0.11 Å of its measured place."], "notes_on_the_results": {"notes": ["Relaxed Li₂WO₄: space group R-3, 42 atoms in the primitive cell, 13.59 Å³ per atom, 4.57 g/cm³", "Neighbours: Li1 and Li2 have 4 O at 1.93 to 1.98 Å [LiO₄ tetrahedron, angles 100 to 116°]. W has 4 O (3 at 1.79 and 1 at 1.80 Å) [WO₄ tetrahedron]. O1, O2, O3 and O4 have 1 W at 1.79 to 1.80 Å and 2 Li at 1.93 to 1.98 Å. The shortest Li–Li distance is 3.16 Å and Li–W 3.22 Å.", "Formation energy: −2.406 eV per atom, from bcc Li (space group Im-3m), bcc W (space group Im-3m) and O₂ molecules.", "Magnetism: no moments survive from a start with parallel spins.", "Band gap (vdW-DF3-opt2): 5.04 eV, indirect, from a point near k = (0, 0, 0.12) to a point near k = (0.05, 0.94, 0.04). The least direct gap is 5.09 eV, at a point near k = (0.01, 0.88, 0.04). Here k is in the reciprocal axes of the conventional cell."]}, "run_times": {"this_calculation": ["The learned potential PET-MAD, first guess at the structure, which DFT may not use (42 atoms): 15 s on 4 vCPUs (AMD EPYC).", "VASP, vdW-DF3-opt2 single point, 2 runs (42 atoms): 2.7 min (2×2×2 k-mesh, spin-polarised, light settings) and 3.8 min (54 k-points) on 32 vCPUs (AMD EPYC).", "The learned potential PET-OMat, finite-difference Hessian to precondition DFT's relaxation (42 atoms): 12 s on 4 vCPUs (Intel Xeon).", "VASP, vdW-DF3-opt2 relaxation (42 atoms, 2×2×2 k-mesh, 4 steps): 5.3 min on 32 vCPUs (Intel Xeon).", "VASP, vdW-DF3-opt2 single point with band energies (42 atoms, 3×3×3 k-mesh, bands at 116 k-points): 13 min on 32 vCPUs (AMD EPYC).", "Together these used 13 vCPU-hours."]}}